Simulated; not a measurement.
{"formula": "NaAlTe2", "space_group": "I-42d", "property": "spin–orbit splittings at the band edges", "method": {"name": "r²SCAN with spin–orbit coupling", "program": "dft", "known_error": "In our tests on 11 semiconductors with no atom heavier than tellurium, r²SCAN's split-off energies were typically 5% under the measured ones (in Carrier and Wei, arXiv:cond-mat/0403409), while its gaps are usually too narrow, and its spin splittings have had only one test against measurement (Sakano et al., arXiv:1205.3005)."}, "notes": ["The bands, and so the gap, were made self-consistent with spin–orbit coupling, with no atom moved.", "Coordinates of k are in the reciprocal axes of the conventional cell.", "The remaining notes are on the crystal's structure and ground state.", "The gap in r²SCAN+rVV10 is typically 20 to 30% too narrow, by our tests.", "With spin–orbit coupling a gap in r²SCAN+rVV10 is usually too narrow, so it needn't be nearer the real one than the gap without."], "caution": "Some of these results are doubtful; see the notes after them.", "values": {"r²SCAN_gap_without_the_coupling_eV": 2.88, "r²SCAN_gap_with_the_coupling_eV": 2.72, "valence_top_at": "near k = (0.02, 0.01, 0.01)", "conduction_bottom_at": "Γ", "valence_spin_splitting_meV": 10, "valence_spin_splitting_coefficient_α_eV_Å": 0.26, "conduction_spin_splitting_meV": 0, "conduction_spin_splitting_coefficient_α_eV_Å": "under 0.05"}, "structure": {"cell": {"a": 7.171, "c": 10.252}, "sites": [["Na", "4a", 0, 0, 0], ["Al", "4b", 0, 0, 0.5], ["Te", "8d", 0.3041, 0.25, 0.125]], "relaxed_in": "r²SCAN+rVV10", "starting_structure": "a calculated one from the Alexandria database"}, "ground_state": {"method": "r²SCAN+rVV10", "program": "dft", "energy_above_hull_meV_per_atom": 8, "magnetic_order": "none"}, "notes_on_the_results": {"notes": ["Without the coupling, the valence edge at Γ has three levels within 508 meV. With it, the second pair of levels there lies 401 meV lower than the first, and the third 1.11 eV lower. The closest fit to one threefold level has a split-off energy of 823 meV. That doesn't count as a value, since levels so far apart may be unrelated, and fit by chance.", "Without the coupling, the conduction edge isn't a threefold level that lies clear of the other bands, so it gets no split-off energy.", "Spins at the valence edge: the band's two branches lie 10 meV apart. The edge lies 0.021 Å⁻¹ from Γ, where time reversal makes them meet, and 2.2 meV higher than the band there. Near Γ they part by 2αk, with a linear coefficient α of 0.26 eV Å across [0 0 1] and next to nothing along it. The spins turn the opposite way to k as k goes round the point, in Dresselhaus's pattern. Their component along any one axis makes up at most 50% of their squared length, with each direction of k weighted by its splitting squared. Rashba's pattern makes up 0% of the spins' squared length, with the same weights.", "Spins at the conduction edge: the band's two branches lie within 1 meV of each other. Near Γ they have no splitting that is linear in k, or one with a coefficient under 0.05 eV Å. The fit gives about 0.022, which is too small to be resolved here.", "The remaining notes are on the crystal's structure and ground state.", "The crystal lies 8 meV per atom above another structure of this formula, one from the Materials Project in space group I4/mcm."]}, "run_times": {"this_property": ["r²SCAN single point, 2 runs (8 atoms): 13 s (75 k-points) and 22 s (144 k-points) on 4 vCPUs (Intel Xeon).", "r²SCAN single point with band energies, 2 runs (8 atoms, 75 k-points): 28 s (bands at 11 k-points) and 42 s (bands at 42 k-points) on 4 vCPUs (Intel Xeon).", "r²SCAN+SOC single point with band energies (8 atoms, 75 k-points, with a search for the band edges over many further k-points): 35 s on 16 vCPUs (Intel Xeon).", "Together these used 16 vCPU-minutes."]}}